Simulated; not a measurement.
{"formula": "YTi2In4", "space_group": "I4/mmm", "property": "magnetic ground state among collinear orders", "method": {"name": "r²SCAN", "program": "dft", "known_error": "On metals with no moment on V to Ni or in an f shell in our tests, it told rightly whether a magnet has a net moment or is an antiferromagnet in 4 of 7, gave moments to 7 of 18 that have no magnetic order, and made weak magnets' moments several times too large. Its competing phases and elements may have used any of our builds. Put on one zero, their energies agreed within 0.13 meV per atom in nine of ten, but about one magnetic run in fifty ended in another state."}, "notes": ["The moments are spins alone, and a site's is that within a sphere whose radius is about 0.4 of its atom's shortest bond.", "r²SCAN can give a metal moments that are too large, or that the real one lacks, and can choose the wrong order."], "caution": "Some of these results are doubtful; see the notes after them.", "values": {"magnetic_order": "antiferromagnetic", "kind_of_order_is_decided_in_this_method": true, "net_moment_μB_per_formula_unit": 0.0, "site_moments_μB": {"Ti": [0.97, -0.97]}, "list_of_orders": [{"order": "the ground state's order (spins opposed in none of the Ti–Ti pairs at 2.91 Å, all at 5.14 Å and none at 7.26 Å)", "energy_meV_per_magnetic_atom": -17.5}, {"order": "spins opposed in none of the Ti–Ti pairs at 2.91 Å, 3/4 at 5.14 Å and half at 7.26 Å", "energy_meV_per_magnetic_atom": -15.7}, {"order": "spins opposed in none of the Ti–Ti pairs at 2.91 Å, half at 5.14 Å and all at 7.26 Å", "energy_meV_per_magnetic_atom": -13.6}, {"order": "spins opposed in none of the Ti–Ti pairs at 2.91 Å, half at 5.14 Å and half at 7.26 Å", "energy_meV_per_magnetic_atom": -10.2}, {"order": "parallel spins", "energy_meV_per_magnetic_atom": 0}, {"order": "spins opposed in all of the Ti–Ti pairs at 2.91 Å, none at 5.14 Å and none at 7.26 Å (0.8 μB on Ti)", "energy_meV_per_magnetic_atom": 29}]}, "structure": {"cell": {"a": 7.263, "c": 5.829}, "sites": [["Y", "2a", 0, 0, 0], ["Ti", "4d", 0, 0.5, 0.25], ["In", "8h", 0.2991, 0.2991, 0]], "relaxed_in": "r²SCAN", "starting_structure": "a calculated one from the Alexandria database"}, "ground_state": {"method": "r²SCAN", "program": "dft", "energy_above_hull_meV_per_atom": 11}, "notes_on_the_results": {"notes": ["By their coarse meshes of k-points, the list's energies can be several meV off.", "Spins are parallel out to 2.91 Å, and opposed in all of the Ti–Ti pairs at 5.14 Å and in none at 5.83 Å. The spins form alternating (100) layers, 3.6 Å apart.", "This is the lowest state found from 12 collinear starts. The list's distances and energies, per Ti, are from rougher runs with fewer k-points, on the structure relaxed from parallel spins. With the full k-points, and relaxed only where that promised a gain, this state lies 15.6 meV per Ti below parallel spins. Relaxing this order promised next to no gain, so its structure is the one to which the parallel start relaxed. The list leaves out further states, from +21 up."]}}